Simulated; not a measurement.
{"formula": "KCr(C2O4)2·2H2O", "space_group": "C2/m", "property": "electric field gradients and quadrupole couplings", "method": {"name": "r²SCAN+U (U = 1 eV on Cr)", "program": "dft", "known_error": "In our tests on 74 crystals, none a known magnet or with a U, 83 quadrupole couplings lay typically 10% from the measured ones, but small ones can be far off, and in four salts with nearly degenerate d orbitals Fe's Mössbauer splittings were mostly 1.6 to 3 times too large."}, "notes": ["The gradients are for atoms at rest. Vzz is the tensor's principal value of largest size. A coupling is the size of eQVzz/h, for the isotope's tabulated quadrupole moment Q (Stone, IAEA, INDC(NDS)-0833, 2021). A site's number counts its element's sites in the structure's order.", "The gradients are those of the magnetic state, whose order, uneven filling of the orbitals or slight distortion can give a site a gradient or an asymmetry that the structure's symmetry forbids. Where it makes a site's atoms differ, the largest is given. An NQR line leaves out the hyperfine field of that order, which would split it.", "Our tests had no ²H. Where water or a CH₃, NH₃ or NH₄ group turns, a measured coupling is an average, and can be far smaller.", "The remaining notes are on the crystal's structure and ground state.", "In our tests on oxides, the gap in r²SCAN with a U missed measured ones by 0.5 eV on average, and was about as often too wide as too narrow.", "r²SCAN+U can choose the wrong magnetic order, or give one to a crystal that really has none."], "caution": "The crystal's structure or ground state is in some doubt; see the notes after the results.", "values": {"sites": {"K": {"Vzz_1e21_V_per_m2": 1.5, "asymmetry": 0.04, "Vzz_axis": "at 52° to its shortest bond (to O)", "isotope": "39K", "quadrupole_coupling_size_MHz": 2.19, "highest_NQR_line_MHz": 1.1}, "Cr": {"Vzz_1e21_V_per_m2": -2.3, "asymmetry": 0.25, "isotope": "53Cr", "quadrupole_coupling_size_MHz": 8.34, "highest_NQR_line_MHz": 4.21}, "H": {"Vzz_1e21_V_per_m2": 2.96, "asymmetry": 0.14, "isotope": "2H", "quadrupole_coupling_size_MHz": 0.205, "highest_NQR_line_MHz": 0.161}, "C": {"Vzz_1e21_V_per_m2": 3.46, "asymmetry": 0.66}, "O1": {"Vzz_1e21_V_per_m2": -13.4, "asymmetry": 0.53, "isotope": "17O", "quadrupole_coupling_size_MHz": 8.27, "highest_NQR_line_MHz": 2.36}, "O2": {"Vzz_1e21_V_per_m2": 10.5, "asymmetry": 0.4, "isotope": "17O", "quadrupole_coupling_size_MHz": 6.51, "highest_NQR_line_MHz": 1.89}, "O3": {"Vzz_1e21_V_per_m2": -14.6, "asymmetry": 0.0, "isotope": "17O", "quadrupole_coupling_size_MHz": 9.01, "highest_NQR_line_MHz": 2.7}}}, "structure": {"cell": {"a": 6.593, "b": 7.164, "c": 9.932, "beta": 91.36}, "sites": [["K", "2a", 0, 0, 0], ["Cr", "2d", 0, 0.5, 0.5], ["H", "8j", 0.1503, 0.1129, 0.4013], ["C", "8j", 0.1298, 0.3915, 0.2466], ["O", "4i", 0.2085, 0, 0.4449], ["O", "8j", 0.0624, 0.3194, 0.3574], ["O", "8j", 0.1907, 0.3032, 0.1512]], "relaxed_in": "r²SCAN+U (U = 1 eV on Cr)", "starting_structure": "a measured one from the Crystallography Open Database"}, "ground_state": {"method": "r²SCAN+U", "program": "dft", "energy_above_hull_meV_per_atom": 54, "magnetic_order": "ferromagnetic", "kind_of_order_is_decided_in_this_method": false}, "notes_on_the_results": {"notes": ["The remaining notes are on the crystal's structure and ground state.", "The magnetic order is undecided, since the lowest states are too close to rank with confidence.", "The gap depends on the order: in r²SCAN+U and on the same k-points, another state, with opposed spins and no net moment, has a gap that is 0.08 eV wider."]}, "run_times": {"this_property": ["r²SCAN+U single point with electric field gradients (20 atoms, 180 k-points, spin-polarised): 19 s on 16 vCPUs (AMD EPYC)."]}}